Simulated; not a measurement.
{"formula": "Au5GeBi", "space_group": "P4/mmm", "property": "Bader charges", "method": {"name": "r²SCAN, with Bader's analysis of the density", "program": "our DFT code", "known_error": "In our tests on over 100 crystals, our DFT code's and VASP's mean charges of an element differed by 0.01 e in the median, and by about 0.3 e at most, in perchlorates, where our DFT code's match a calculation with all the electrons."}, "notes": ["Sites are numbered by element in the order of the structure's list, and are given only where an element's atoms differ by 0.05 e or more.", "A Bader charge is not an oxidation state: in a salt it's usually smaller, and in an alloy it also counts how the atoms share the space.", "Our own script averages the atoms' charges, and gives any maximum of the density on a bond between two like atoms of a non-metal or metalloid to those atoms.", "Electrons between the atoms, as in an electride, count as an atom's unless the density has a maximum there.", "The values leave out spin–orbit coupling."], "structure": {"cell": {"a": 4.094, "c": 8.586}, "sites": [["Au", "1a", 0, 0, 0], ["Au", "4i", 0, 0.5, 0.2451], ["Ge", "1c", 0.5, 0.5, 0], ["Bi", "1b", 0, 0, 0.5]], "relaxed_in": "r²SCAN", "starting_structure": "a calculated one from the Alexandria database"}, "values": {"mean_charges_e": {"Au": -0.23, "Ge": 0.48, "Bi": 0.69}, "charges_of_unlike_sites_e": {"Au1": -0.18, "Au2": -0.25}, "mean_basin_volumes_Å3": {"Au": 20.7, "Ge": 15.2, "Bi": 25.3}}, "ground_state": {"method": "r²SCAN", "program": "our DFT code", "energy_above_hull_meV_per_atom": 147, "magnetic_order": "none"}, "run_times": {"this_property": ["Our DFT code, r²SCAN single point with Bader charges (7 atoms, 576 k-points): 18 s on 4 vCPUs (AMD EPYC)."]}}